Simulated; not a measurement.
{"formula": "Ti4CrPd3", "space_group": "P4/mmm", "property": "Bader charges", "method": {"name": "r²SCAN, with Bader's analysis of the density", "program": "our DFT code", "known_error": "In our tests on over 100 crystals, our DFT code's and VASP's mean charges of an element differed by 0.01 e in the median, and by about 0.3 e at most, in perchlorates, where our DFT code's match a calculation with all the electrons."}, "notes": ["Sites are numbered by element in the order of the structure's list, and are given only where an element's atoms differ by 0.05 e or more.", "A Bader charge is not an oxidation state: in a salt it's usually smaller, and in an alloy it also counts how the atoms share the space.", "Our own script averages the atoms' charges, and gives any maximum of the density on a bond between two like atoms of a non-metal or metalloid to those atoms.", "Electrons between the atoms, as in an electride, count as an atom's unless the density has a maximum there.", "The remaining notes are on the crystal's structure and ground state.", "r²SCAN puts the magnetic metals Cr, Fe and Co too low in energy beside many of their compounds, so one that has been made can seem unstable, most of all where that element is among its competing phases.", "r²SCAN can give a metal moments that are too large, or that the real one lacks, and can choose the wrong order."], "caution": "The crystal's structure or ground state is in some doubt; see the notes after the results.", "values": {"mean_charges_e": {"Ti": 1.21, "Cr": -0.97, "Pd": -1.29}, "charges_of_unlike_sites_e": {"Ti1": 1.11, "Ti2": 1.3}, "mean_basin_volumes_Å3": {"Ti": 10.9, "Cr": 16.6, "Pd": 20.7}}, "structure": {"cell": {"a": 2.942, "c": 14.122}, "sites": [["Ti", "2g", 0, 0, 0.111], ["Ti", "2g", 0, 0, 0.3696], ["Cr", "1c", 0.5, 0.5, 0], ["Pd", "1d", 0.5, 0.5, 0.5], ["Pd", "2h", 0.5, 0.5, 0.2363]], "relaxed_in": "r²SCAN", "starting_structure": "a calculated one from the Alexandria database"}, "ground_state": {"method": "r²SCAN", "program": "our DFT code", "energy_above_hull_meV_per_atom": 41, "magnetic_order": "ferromagnetic", "kind_of_order_is_decided_in_this_method": false}, "notes_on_the_results": {"notes": ["The remaining notes are on the crystal's structure and ground state.", "The magnetic order is undecided, since the lowest states are too close to rank with confidence."]}, "run_times": {"this_property": ["Our DFT code, r²SCAN single point with Bader charges (8 atoms, 784 k-points, spin-polarised): 1.9 min on 4 vCPUs (AMD EPYC)."]}}